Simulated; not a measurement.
{"formula": "MoSeS", "space_group": "R3m", "property": "point defect", "of": {"defect": "N on S's site"}, "method": {"name": "r²SCAN+rVV10 supercell at one k-point, searched from several starting structures in PBEsol, corrected for its size, and set against HSE06's band edges", "program": "VASP 6.6.1, with our DFT code for the band edges and the permittivity, and pydefect 0.10.1 for the correction", "known_error": "Twenty-four acceptors' levels were 0.26 eV from measured ones on average, and mostly too deep; formation energies were 0.5 eV off for Schottky and Frenkel pairs, nearly all in halides, and a like calculation of neutral oxygen vacancies was 0.8 eV off."}, "notes": ["Charges from +1 to −1 were calculated, in a supercell of 48 atoms whose images lie 9.8 Å apart. There, at one mean-value k-point, away from Γ, VASP relaxed six defect structures with PBEsol, and then, with r²SCAN+rVV10, the best at each charge that the defect held. A relaxation stops, often at its first step in the second functional, once it is predicted to gain under 4 meV more in the first or 8 meV in the second, and that gain is counted. One that runs out of steps may have up to 50 meV left. The size correction (after Kumagai and Oba) uses a static permittivity of 6.6 to 16.0 by axis.", "N₂ is taken as no richer than at 1000 K and 1 bar, and all else is at 0 K.", "Only the nearest neighbours are listed, so longer bonds may be left out."], "caution": "Some of these results are doubtful; see the notes after them.", "values": {"host_band_gap_eV": 1.37, "stable_charges": [0, -1], "transition_levels": [{"charges": "0/-1", "above_valence_band_eV": 0.08, "below_conduction_band_eV": 1.29, "kind": "shallow acceptor"}], "formation_energy_with_fermi_level_at_valence_band_top_eV": {"0": 1.75, "-1": 1.83}, "formation_energy_with_fermi_level_in_mid_gap_eV": 1.15, "growth_for_these_energies": {"favours_the_defect": "most", "chemical_potentials_from_elements_at_0_K_eV": {"N": -1.03, "S": -1.38}, "in_equilibrium_with": ["the phases into which the crystal would decompose, in its place", "N₂ gas at 1000 K and 1 bar", "solid Mo₃Se₄S₂ from our own calculations", "solid Mo₅N₆ (structure by analogy)"]}}, "structure": {"cell": {"a": 3.24, "c": 19.014}, "sites": [["Mo", "3a", 0, 0, 0], ["Se", "3a", 0, 0, 0.4223], ["S", "3a", 0, 0, 0.2534]], "relaxed_in": "r²SCAN+rVV10", "starting_structure": "a calculated one from the Open Quantum Materials Database"}, "ground_state": {"method": "r²SCAN+rVV10", "program": "our DFT code", "energy_above_hull_meV_per_atom": 7, "magnetic_order": "none"}, "notes_on_the_results": {"notes": ["Aligned by the mean electrostatic potential, HSE06's valence-band top lies 0.24 eV below r²SCAN+rVV10's, and its conduction-band bottom 0.19 eV above r²SCAN+rVV10's, whose gap is 0.94 eV with the supercell's settings. Unless it is said below, a deep level stays put while those edges move, so its depth changes by that edge's shift.", "The level (0/−1) is shallow: no deeper state of its hole was found by a search that began in PBEsol, and a hydrogen-like model with a calculated band mass of 0.81 free-electron masses binds it by roughly 0.078 eV.", "At a charge of −1, it has 3 Mo at 2.01 Å, where S had 3 Mo at 2.41 Å, and lies 0.6 Å off the site.", "These energies put the crystal 7 meV per atom above its competing phases of other formulas, which is within the functional's error, so it is taken as level with them, which narrows the chemical potentials' range or fixes them.", "With the Fermi level at the valence-band top, the formation energy is 2.09 eV at a charge of +1. By these runs that charge is never stable, and in a larger cell the defect may not keep it.", "The remaining notes are on the crystal's structure and ground state.", "At its size, the gap in r²SCAN+rVV10 is typically 20 to 40% too narrow, by our tests, and can be under half the real one."]}, "run_times": {"this_property": ["Our DFT code, r²SCAN single point, 2 runs (3 atoms): 4 s (196 k-points) and 4 s (722 k-points) on 4 vCPUs (AMD EPYC).", "Our DFT code, r²SCAN single point with band energies, 3 runs (3 atoms): from 3 s (196 k-points, bands at 37 k-points) to 7 s (432 k-points, bands at 4 k-points) on 4 vCPUs (AMD EPYC), summing to 15 s.", "Our DFT code, HSE06 single point with band energies (3 atoms, 432 k-points, bands at 3 k-points): 31 s on 16 vCPUs (AMD EPYC).", "Our DFT code, r²SCAN DFPT Γ-point phonons, permittivity and Born charges with their ground state (3 atoms, 338 k-points, further k-points of its own for the field's response): 37 s on 4 vCPUs (AMD EPYC).", "pydefect, finite-size charge corrections, 6 runs: 2 to 3 s each on 4 vCPUs (AMD EPYC), summing to 14 s.", "Its runs, timed or not, include those on the perfect crystal, and any on an element, but not those behind its hull of competing phases."]}}